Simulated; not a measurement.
{"formula": "GdPuH2I4", "space_group": "P-6m2", "property": "electric field gradients and quadrupole couplings", "method": {"name": "r²SCAN+rVV10", "program": "dft", "known_error": "In our tests on 74 crystals, none a known magnet or with a U, 83 quadrupole couplings lay typically 10% from the measured ones, but small ones can be far off, and in four salts with nearly degenerate d orbitals Fe's Mössbauer splittings were mostly 1.6 to 3 times too large."}, "notes": ["The gradients are for atoms at rest. Vzz is the tensor's principal value of largest size. A coupling is the size of eQVzz/h, for the isotope's tabulated quadrupole moment Q (Stone, IAEA, INDC(NDS)-0833, 2021). A site's number counts its element's sites in the structure's order.", "Spin–orbit coupling is left out, which can move the gradients at and beside Gd, Pu and I. In our tests it moved some heavy elements' by next to nothing, and Bi's in Bi₂Se₃ by over half.", "The gradient at Gd is less sure than the known error says: in our tests on three metals, Gd's was 0.4 to 1.6 times the measured one.", "The gradients are those of the magnetic state, whose order, uneven filling of the orbitals or slight distortion can give a site a gradient or an asymmetry that the structure's symmetry forbids. Where it makes a site's atoms differ, the largest is given. An NQR line leaves out the hyperfine field of that order, which would split it.", "Our tests had no ²H.", "The remaining notes are on the crystal's structure and ground state.", "A partly filled 5f shell has several states in r²SCAN, and a calculation can end in one that is up to 0.1 eV per atom above the lowest, with another gap and another ranking of the magnetic orders.", "r²SCAN puts the filled 5f levels of plutonium too high and the empty ones too low, so the real gap may be much wider than r²SCAN's, as it was by 1.5 to 2 eV in our tests of three dioxides. Spin–orbit coupling, which is left out, splits the 5f bands of plutonium, and may change the band gap markedly.", "r²SCAN+rVV10 can choose the wrong magnetic order, or give one to a crystal that really has none."], "caution": "The crystal's structure or ground state is in some doubt; see the notes after the results.", "structure": {"cell": {"a": 4.045, "c": 15.452}, "sites": [["Gd", "1a", 0, 0, 0], ["Pu", "1b", 0, 0, 0.5], ["H", "1c", "1/3", "2/3", 0], ["H", "1f", "2/3", "1/3", 0.5], ["I", "2h", "1/3", "2/3", 0.3604], ["I", "2i", "2/3", "1/3", 0.1368]], "relaxed_in": "r²SCAN+rVV10", "starting_structure": "a calculated one from the Open Quantum Materials Database"}, "values": {"sites": {"Gd": {"Vzz_1e21_V_per_m2": 6.08, "asymmetry": 0.04, "isotope": "155Gd", "quadrupole_coupling_size_MHz": 187, "highest_NQR_line_MHz": 93.3}, "Pu": {"Vzz_1e21_V_per_m2": null}, "H1": {"Vzz_1e21_V_per_m2": -0.36, "asymmetry": 0.01, "isotope": "2H", "quadrupole_coupling_size_MHz": 0.025, "highest_NQR_line_MHz": 0.019}, "H2": {"Vzz_1e21_V_per_m2": -0.41, "asymmetry": 0.01, "isotope": "2H", "quadrupole_coupling_size_MHz": 0.028, "highest_NQR_line_MHz": 0.021}, "I1": {"Vzz_1e21_V_per_m2": 9.49, "asymmetry": 0.14, "Vzz_axis": "along c", "isotope": "127I", "quadrupole_coupling_size_MHz": 158, "highest_NQR_line_MHz": 47.2}, "I2": {"Vzz_1e21_V_per_m2": 8.09, "asymmetry": 0.01, "Vzz_axis": "along c", "isotope": "127I", "quadrupole_coupling_size_MHz": 135, "highest_NQR_line_MHz": 40.4}}}, "ground_state": {"method": "r²SCAN+rVV10", "program": "dft", "energy_above_hull_meV_per_atom": 0, "magnetic_order": "antiferromagnetic"}, "notes_on_the_results": {"notes": ["In 10²¹ V/m², Vzz comes out as −13.0 (asymmetry 0.01) at Pu. That isn't given as a value, since the f shell may be partly filled, and this calculation can't be relied on for which of its orbitals are filled.", "By Löwdin's projections, I1's p orbital along the axis of Vzz holds 1.68 electrons, and the two across it 1.71 each on average; I2's p orbital along the axis of Vzz holds 1.72 electrons, and the two across it 1.75 each on average. These counts move charge from anions to cations, so they compare only between sites with like neighbours, and to about 0.03 electron. In our tests an imbalance of under 0.2 electron followed the gradient poorly.", "The remaining notes are on the crystal's structure and ground state.", "The ground state's moments on plutonium are the spins alone, without the orbital moments that spin–orbit coupling brings. The real moments on plutonium, and their order, may be quite different, or they may vanish.", "In its magnetic order, a distortion shifts atoms by up to 0.01 Å, which is averaged out in the structure that is given."]}, "run_times": {"this_property": ["r²SCAN+rVV10 single point with electric field gradients, 2 runs (16 atoms, 216 k-points, spin-polarised): 3.7 to 5.0 min each on 16 vCPUs.", "r²SCAN+rVV10 single point (16 atoms, 216 k-points, spin-polarised): 4.2 min on 16 vCPUs (Intel Xeon).", "Together these used 3.4 vCPU-hours."]}}